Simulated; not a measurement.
{"formula": "Ac3Cu2CoO9", "space_group": "P-3m1", "property": "orbital make-up of the electronic states", "method": {"name": "r²SCAN+U (U = 2.3 eV on Co), with Löwdin's projections of the states", "program": "our DFT code", "known_error": "In our tests on eleven compounds of Cr to Ni, VASP's U, which acts on other orbitals than our DFT code's, gave the d states 1 to 9 points more of the valence edge, in one made the lowest empty state another band's, and moved the d states' centre up by up to 0.4 eV and the anion's p down by up to 0.6 in the five where those were compared, while another choice of orbitals often changes a share by 10 to 60% of itself."}, "notes": ["Our DFT code projects the states on free atoms' orbitals, made orthogonal by Löwdin's method, and our own script averages over energy, so counts and shares are approximate.", "A shell's centre is the mean energy of the middle 80% of its filled states, over all its element's atoms, and its marks are the means around their 10% and 90% points. Its count includes its share of the bonds, so a formally empty shell has one too.", "What a shell has below the lowest energy that is counted, as in the 2s bands of N, O and F, is left out, so its count can be short.", "Energies are from the Fermi level, and states are counted down to −12 eV. A shell may have gaps between its marks, so its centre is a mean and needn't be a level. Weight in a distant band can pull a mark far out, and the centre too.", "The U lowers the filled states of the shell that it acts on and raises the empty ones, so these figures depend on its size.", "Densities of states are of both spins, and are converged to about 5%, except beside narrow peaks and in dips. Those at the Fermi level are averaged over about 0.1 eV, so beside a steep edge they take in its tail.", "The rest of the states lies in shells that aren't named, such as most elements' outer s, or in no orbital, as between the atoms. Most metals' empty p shells aren't projected on, so their neighbours' counts and shares take in part of that weight.", "The d shell of Ac is wide enough to take in part of the neighbours' states, so its weight in the filled states and at the Fermi level can be too high.", "The f shell of Ac is empty in the free atom, so its count is mixed in from other states, and its weight in the filled states and at the Fermi level depends much on the projection.", "The values leave out spin–orbit coupling.", "The remaining notes are on the crystal's structure and ground state.", "r²SCAN binds monovalent Cu in oxides too weakly against divalent Cu and the metal, by about 0.1 eV for each Cu atom in our test against measurement. So it makes Cu₂O unstable against CuO and Cu, though the real one is stable.", "r²SCAN+U can choose the wrong magnetic order, or give one to a crystal that really has none."], "caution": "The crystal's structure or ground state is in some doubt; see the notes after the results.", "values": {"filled_shells": {"Cu 3d": {"electrons_per_atom": 9.0, "centre_eV": -3.61, "lower_mark_eV": -5.6, "upper_mark_eV": -1.4}, "Co 3d": {"electrons_per_atom": 7.0, "centre_eV": -3.87, "lower_mark_eV": -6.1, "upper_mark_eV": -1.0}, "Ac 6d": {"electrons_per_atom": 1.0, "centre_eV": -3.4, "lower_mark_eV": -5.6, "upper_mark_eV": -1.7}, "Ac 5f": {"electrons_per_atom": 0.4, "centre_eV": -3.11, "lower_mark_eV": -6.0, "upper_mark_eV": -1.4}, "O 2p": {"electrons_per_atom": 4.8, "centre_eV": -3.04, "lower_mark_eV": -5.7, "upper_mark_eV": -1.3}}, "states_at_the_fermi_level_per_eV_per_atom": 0.053, "mean_states_per_eV_per_atom_in_ranges_from_the_fermi_level": {"−1.5 to 0 eV": 0.48, "−0.3 to 0 eV": 0.075, "0 to 0.3 eV": 0.14, "0 to 1.5 eV": 0.2}, "shares_at_the_fermi_level_percent": {"O 2p": 43, "Cu 3d": 42, "Co 3d": 8, "Ac 5f": 1, "the rest": 6}, "states_at_the_fermi_level_per_eV_per_atom_of_its_element": {"Cu 3d": 0.17, "Co 3d": 0.06, "Ac 6d": 0.001, "Ac 5f": 0.002, "O 2p": 0.038}}, "structure": {"cell": {"a": 5.535, "c": 6.788}, "sites": [["Cu", "2d", "1/3", "2/3", 0.3336], ["Co", "1a", 0, 0, 0], ["Ac", "1b", 0, 0, 0.5], ["Ac", "2d", "1/3", "2/3", 0.833], ["O", "3f", 0.5, 0, 0.5], ["O", "6i", 0.1642, 0.8358, 0.1649]], "relaxed_in": "r²SCAN+U (U = 2.3 eV on Co)", "starting_structure": "a calculated one from the Alexandria database"}, "ground_state": {"method": "r²SCAN+U", "program": "our DFT code", "energy_above_hull_meV_per_atom": 19, "magnetic_order": "antiferromagnetic"}, "notes_on_the_results": {"notes": ["Within 1.5 eV of the Fermi level the density of states, per eV and atom and averaged over about 0.1 eV, is highest (1.27) at the lower end of that range. Within 1.5 eV of the Fermi level it is lowest (0.039) at −0.05 eV.", "The remaining notes are on the crystal's structure and ground state.", "In its magnetic order, a distortion strains the crystal by up to 0.7% and shifts atoms by up to 0.02 Å, which is averaged out in the structure that is given.", "The electrons with a U may settle in several states, and this is the lowest that a search found in this cell.", "The crystal comes out as a metal with its U, which suits insulators: a U favours moments, and an order of charges or orbitals that would open a gap can be missed."]}, "run_times": {"this_property": ["Our DFT code, r²SCAN+U single point with density of states (30 atoms, 168 k-points, 840-point k-mesh for the density of states, spin-polarised): 14 min on 16 vCPUs (Intel Xeon)."]}}